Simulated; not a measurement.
{"material": "TiS on Ge(111)", "family": "metallic compounds on silicon and germanium", "design": {"semiconductor": "Ge", "face": "(111)", "contact": "TiS"}, "name": "TiS on Ge(111)", "semiconductor": "Ge", "semiconductor_face": "(111)", "contact": "TiS", "contact_structure": "relaxed from COD 9008918", "contact_space_group": "P6_3/mmc", "spin": "none, so any magnetic order is left out", "terminating_element": null, "segregated_element": null, "method": "Periodic cells of alternating semiconductor and contact, each with two interfaces and its own orientation of the contact, which takes the strain. The learned potential PET-MAD chose each cell's endings and arrangement. Our DFT code then relaxed all but the semiconductor's middle in r²SCAN (PAW, 480 eV). A barrier joins r²SCAN's Fermi level to the bulk's HSE06 band edges through the electrostatic potential in that middle, with spin–orbit coupling in the valence edge. It and the interface energy are means of the cell's two interfaces. The interface energy is against the bulk semiconductor and the strained contact, whose strain energy is the learned potential's, at the chemical potentials given, which are in the middle of any range that is left free, and against the pure element for any added atoms. That with no reservoir has each cell at the potentials that favour it least, of those that the two crystals allow. A relaxation has settled once its forces are under 0.12 eV/Å and the next step promises under 0.03 eV, or once they are under 0.35 eV/Å and two steps have gained under 0.03 eV.", "check_against_measurements": {"summary": "This method failed its comparison with measurements on such contacts. Against published barriers of 12 compound contacts on Si and Ge, half of them sputtered nitrides and most with one reading, it was 0.30 eV off (root mean square). The difference between two contacts was 0.36 eV off, which is worse than the 0.26 eV of predicting none, and had the right sign in only 7 of 18 pairs that differ by 0.2 eV or more. Three of the nitrides, including the worst miss, had an amorphous layer at the interface, which the calculation lacks, but it fails without them too. SiGe and interface energies are unchecked. So these values are this method's, and aren't known to be a real contact's.", "properties": {}}, "known_limit": "In the comparison with measurements, six of the seven contacts on Ge whose electron barriers were calculated under 0.35 eV measure 0.49 to 0.60 eV. So a low calculated electron barrier on Ge, or a high one for holes, is probably not a real contact's.", "notes": ["every interface is clean and at 0 K; the search lets the outer 3 to 4 Å of each crystal mix, which for a reactive metal can take up most or all of the contact, as that may be only 11 Å thick", "the search is short and can miss the lowest arrangement, and the barriers have no image lowering or band bending", "the k-mesh is shifted to leave out the zone's centre, so states at a band's very edge aren't sampled; a negative barrier means that the Fermi level lies in the band, and its size is rough", "VASP supplied the band edges' small steps from the k-mesh to the true extrema, and the spin–orbit shift"], "caution": "Some of these results are doubtful; see the notes after them.", "electron_barrier_eV": 0.52, "hole_barrier_eV": 0.13, "hse06_band_gap_eV": 0.65, "interface_energy_J_per_m2": 0.8, "interface_energy_with_no_reservoir_J_per_m2": 1.87, "values_are": "means over the cells", "cells_without_a_result": 0, "barrier_standard_error_eV": 0.17, "barrier_standard_error_is": "from these cells' scatter", "chemical_potentials_against_the_elements_eV": {"Ge": 0.0, "Ti": -1.59, "S": -1.59}, "cells": [{"contact_face": "(0001)", "contact_strains_percent": [6.4, 6.4], "area_angstrom2": 41.8, "formula": "Ge48S24Ti20", "electron_barrier_eV": 0.35, "hole_barrier_eV": 0.3, "interface_energy_J_per_m2": 0.59, "k_mesh": [4, 4, 1], "largest_force_eV_per_angstrom": 0.061, "relaxation_settled": true, "thickest_mixed_layer_angstrom": 0.0, "contact_atoms": 44, "contact_atoms_over_3.6_angstrom_from_the_semiconductors": 36, "structure_from_the_learned_potential": {"lattice_angstrom": [[0.0, 6.951, 0.0], [-6.02, -3.476, 0.0], [-1.029, -1.72, 43.308]], "species": ["S", "S", "S", "S", "Ti", "Ti", "Ti", "Ti", "S", "S", "S", "S", "Ge", "Ge", "Ge", "Ge", "Ge", "Ge", "Ge", "Ge", "Ge", "Ge", "Ge", "Ge", "Ge", "Ge", "Ge", "Ge", "Ge", "Ge", "Ge", "Ge", "Ge", "Ge", "Ge", "Ge", "Ge", "Ge", "Ge", "Ge", "Ge", "Ge", "Ge", "Ge", "Ge", "Ge", "Ge", "Ge", "Ge", "Ge", "Ge", "Ge", "Ge", "Ge", "Ge", "Ge", "Ge", "Ge", "Ge", "Ge", "S", "S", "S", "S", "Ti", "Ti", "Ti", "Ti", "S", "S", "S", "S", "Ti", "Ti", "Ti", "Ti", "S", "S", "S", "S", "Ti", "Ti", "Ti", "Ti", "S", "S", "S", "S", "Ti", "Ti", "Ti", "Ti"], "cartesian_positions_angstrom": [[-1.986, 3.482, -17.283], [-4.979, 1.724, -17.182], [-5.001, -1.72, -17.073], [-2.01, -0.009, -17.158], [-1.118, 1.871, -15.614], [-3.829, 3.472, -15.624], [-1.019, 5.073, -15.637], [-3.993, 0.032, -15.576], [-6.003, 3.483, -14.501], [-2.927, -1.675, -14.197], [-3.081, 1.763, -14.149], [-5.987, -0.077, -14.176], [-2.126, 5.73, -11.933], [-3.894, 2.247, -11.903], [-6.006, -1.011, -11.918], [-6.019, 3.482, -11.439], [-2.001, 3.482, -10.979], [-4.004, -0.001, -10.955], [-6.018, 3.477, -8.818], [-2.002, 3.478, -8.54], [-4.008, -0.002, -8.523], [-4.052, 4.607, -7.788], [-6.017, 1.209, -7.789], [-1.959, 1.137, -7.788], [-2.007, 1.158, -5.325], [-4.013, -2.317, -5.325], [0.0, 4.634, -5.325], [0.0, 2.317, -4.506], [-2.007, 5.793, -4.506], [-4.013, 2.317, -4.506], [0.0, 2.317, -2.048], [-2.007, -1.158, -2.048], [-4.013, 2.317, -2.048], [-4.013, 0.0, -1.229], [0.0, 6.951, -1.229], [-2.007, 3.476, -1.229], [-4.013, 0.0, 1.229], [0.0, 0.0, 1.229], [-2.007, 3.476, 1.229], [-2.007, 1.158, 2.048], [-4.013, 4.634, 2.048], [0.0, 4.634, 2.048], [-2.007, 1.158, 4.506], [-4.013, -2.317, 4.506], [0.0, 4.634, 4.506], [0.0, 2.317, 5.325], [-2.007, 5.793, 5.325], [-4.013, 2.317, 5.325], [-0.005, 2.266, 7.788], [-4.062, 2.34, 7.789], [-1.97, 5.821, 7.789], [-2.013, 3.478, 8.522], [-4.022, -0.002, 8.538], [-0.005, 6.95, 8.818], [-2.009, 3.484, 10.951], [-4.021, -0.002, 10.975], [-0.003, 6.95, 11.437], [-2.128, 1.238, 11.892], [-3.893, 4.7, 11.922], [-0.01, 4.492, 11.925], [-2.933, 1.719, 14.138], [-0.028, 3.564, 14.193], [-3.093, 5.159, 14.184], [-0.016, 6.951, 14.489], [-2.04, 3.45, 15.575], [-4.989, -1.607, 15.638], [-4.885, 1.631, 15.617], [-2.19, 0.013, 15.622], [-1.016, 5.203, 17.064], [-4.006, 3.491, 17.16], [-1.041, 1.754, 17.168], [-4.032, -0.001, 17.276], [-5.219, 1.918, 18.638], [-1.96, 3.612, 18.618], [-5.124, -1.896, 18.665], [-1.784, -0.106, 18.643], [-3.022, 1.742, 19.984], [-0.002, 3.494, 20.132], [-3.028, 5.232, 20.157], [-0.009, 6.964, 20.318], [-4.784, 1.591, 21.648], [-2.076, 3.31, 21.61], [-4.963, -1.547, 21.691], [-2.259, 0.167, 21.655], [-4.015, 3.478, 23.142], [-1.014, 5.221, 22.988], [-4.02, 0.018, 23.318], [-1.021, 1.741, 23.169], [-5.254, 1.872, 24.66], [-1.932, 3.662, 24.638], [-5.068, -1.859, 24.684], [-1.828, -0.162, 24.666]]}, "structure_relaxed_in_r2scan": {"lattice_angstrom": [[0.0, 6.951, 0.0], [-6.02, -3.476, 0.0], [-1.049, -1.703, 43.276]], "species": ["S", "S", "S", "S", "Ti", "Ti", "Ti", "Ti", "S", "S", "S", "S", "Ge", "Ge", "Ge", "Ge", "Ge", "Ge", "Ge", "Ge", "Ge", "Ge", "Ge", "Ge", "Ge", "Ge", "Ge", "Ge", "Ge", "Ge", "Ge", "Ge", "Ge", "Ge", "Ge", "Ge", "Ge", "Ge", "Ge", "Ge", "Ge", "Ge", "Ge", "Ge", "Ge", "Ge", "Ge", "Ge", "Ge", "Ge", "Ge", "Ge", "Ge", "Ge", "Ge", "Ge", "Ge", "Ge", "Ge", "Ge", "S", "S", "S", "S", "Ti", "Ti", "Ti", "Ti", "S", "S", "S", "S", "Ti", "Ti", "Ti", "Ti", "S", "S", "S", "S", "Ti", "Ti", "Ti", "Ti", "S", "S", "S", "S", "Ti", "Ti", "Ti", "Ti"], "cartesian_positions_angstrom": [[-1.992, 3.496, -17.207], [-4.986, 1.743, -17.208], [-4.996, -1.702, -17.022], [-2.017, -0.004, -17.012], [-1.117, 1.885, -15.58], [-3.868, 3.358, -15.598], [-0.894, 5.026, -15.574], [-4.085, 0.158, -15.538], [-5.992, 3.483, -14.43], [-2.912, -1.656, -14.216], [-3.082, 1.77, -14.062], [-5.981, -0.128, -14.081], [-2.175, 5.71, -11.953], [-3.915, 2.23, -11.851], [-6.034, -1.011, -11.851], [-6.042, 3.462, -11.49], [-2.026, 3.48, -10.956], [-4.013, -0.02, -10.932], [-6.033, 3.474, -8.816], [-2.015, 3.483, -8.52], [-4.015, -0.005, -8.504], [-4.059, 4.599, -7.788], [-6.018, 1.205, -7.792], [-1.96, 1.133, -7.792], [-2.007, 1.158, -5.325], [-4.013, -2.317, -5.325], [0.0, 4.634, -5.325], [0.0, 2.317, -4.506], [-2.007, 5.793, -4.506], [-4.013, 2.317, -4.506], [0.0, 2.317, -2.048], [-2.007, -1.158, -2.048], [-4.013, 2.317, -2.048], [-4.013, 0.0, -1.229], [0.0, 6.951, -1.229], [-2.007, 3.476, -1.229], [-4.013, 0.0, 1.229], [0.0, 0.0, 1.229], [-2.007, 3.476, 1.229], [-2.007, 1.158, 2.048], [-4.013, 4.634, 2.048], [0.0, 4.634, 2.048], [-2.007, 1.158, 4.506], [-4.013, -2.317, 4.506], [0.0, 4.634, 4.506], [0.0, 2.317, 5.325], [-2.007, 5.793, 5.325], [-4.013, 2.317, 5.325], [-0.001, 2.268, 7.792], [-4.06, 2.341, 7.793], [-1.96, 5.826, 7.788], [-2.003, 3.478, 8.505], [-4.004, -0.009, 8.521], [0.013, 6.95, 8.817], [-2.004, 3.49, 10.933], [-3.991, -0.011, 10.957], [0.026, 6.958, 11.491], [-2.101, 1.239, 11.852], [-3.842, 4.711, 11.953], [0.017, 4.48, 11.854], [-2.928, 1.698, 14.064], [-0.028, 3.594, 14.086], [-3.098, 5.124, 14.218], [-0.02, 6.934, 14.435], [-1.928, 3.31, 15.541], [-5.111, -1.561, 15.579], [-4.892, 1.582, 15.584], [-2.144, 0.11, 15.604], [-1.015, 5.167, 17.031], [-3.992, 3.47, 17.02], [-1.024, 1.723, 17.212], [-4.018, -0.03, 17.214], [-5.174, 2.003, 18.595], [-2.172, 3.719, 18.61], [-4.885, -1.954, 18.641], [-1.883, -0.232, 18.637], [-3.044, 1.756, 19.999], [-0.028, 3.499, 19.996], [-3.035, 5.234, 20.277], [-0.029, 6.987, 20.26], [-4.889, 1.49, 21.613], [-1.869, 3.218, 21.616], [-5.189, -1.461, 21.675], [-2.166, 0.275, 21.676], [-4.021, 3.477, 23.017], [-1.008, 5.204, 23.022], [-4.014, 0.006, 23.288], [-1.009, 1.738, 23.297], [-5.181, 1.99, 24.65], [-2.164, 3.722, 24.646], [-4.886, -1.957, 24.677], [-1.884, -0.244, 24.691]]}}, {"contact_face": "(10-10)", "contact_strains_percent": [6.4, -6.2], "area_angstrom2": 41.8, "formula": "Ge48S21Ti18", "electron_barrier_eV": 0.69, "hole_barrier_eV": -0.03, "interface_energy_J_per_m2": 1.01, "rough_electron_barriers_at_the_semiconductors_upper_and_lower_faces_from_the_field_in_its_middle_eV": [0.44, 0.94], "k_mesh": [4, 4, 1], "largest_force_eV_per_angstrom": 0.065, "relaxation_settled": true, "thickest_mixed_layer_angstrom": 0.0, "contact_atoms": 39, "contact_atoms_over_3.6_angstrom_from_the_semiconductors": 30, "structure_from_the_learned_potential": {"lattice_angstrom": [[0.0, 6.951, 0.0], [-6.02, -3.476, 0.0], [-2.084, 1.811, 42.008]], "species": ["Ti", "Ti", "Ti", "Ti", "S", "S", "S", "S", "Ti", "Ti", "S", "Ge", "Ge", "Ge", "Ge", "Ge", "Ge", "Ge", "Ge", "Ge", "Ge", "Ge", "Ge", "Ge", "Ge", "Ge", "Ge", "Ge", "Ge", "Ge", "Ge", "Ge", "Ge", "Ge", "Ge", "Ge", "Ge", "Ge", "Ge", "Ge", "Ge", "Ge", "Ge", "Ge", "Ge", "Ge", "Ge", "Ge", "Ge", "Ge", "Ge", "Ge", "Ge", "Ge", "Ge", "Ge", "Ge", "Ge", "Ge", "S", "S", "S", "S", "Ti", "Ti", "Ti", "Ti", "S", "S", "S", "S", "Ti", "Ti", "Ti", "Ti", "S", "S", "S", "S", "Ti", "Ti", "Ti", "Ti", "S", "S", "S", "S"], "cartesian_positions_angstrom": [[-3.407, -1.976, -17.492], [-3.381, 1.592, -17.42], [-0.361, 5.001, -17.16], [-0.38, 1.573, -17.102], [-4.916, 3.296, -16.347], [-4.827, -0.199, -16.323], [-2.014, 4.926, -15.41], [-1.909, 1.594, -15.249], [-0.387, 3.412, -14.545], [-0.616, -0.369, -14.558], [-4.938, 1.711, -13.676], [-1.934, -1.035, -12.142], [-5.942, -1.216, -12.113], [-4.108, 2.239, -11.599], [-1.948, 3.529, -11.295], [-3.975, -0.141, -11.029], [-0.075, 0.064, -10.966], [-1.995, 3.481, -8.75], [-3.994, -0.033, -8.586], [-6.022, -3.447, -8.54], [-6.025, 1.147, -7.805], [-2.014, 1.192, -7.782], [-3.975, 4.615, -7.772], [-2.007, 1.158, -5.325], [-4.013, -2.317, -5.325], [0.0, 4.634, -5.325], [0.0, 2.317, -4.506], [-2.007, 5.793, -4.506], [-4.013, 2.317, -4.506], [0.0, 2.317, -2.048], [-2.007, -1.158, -2.048], [-4.013, 2.317, -2.048], [-4.013, 0.0, -1.229], [0.0, 6.951, -1.229], [-2.007, 3.476, -1.229], [-4.013, 0.0, 1.229], [0.0, 0.0, 1.229], [-2.007, 3.476, 1.229], [-2.007, 1.158, 2.048], [-4.013, 4.634, 2.048], [0.0, 4.634, 2.048], [-2.007, 1.158, 4.506], [-4.013, -2.317, 4.506], [0.0, 4.634, 4.506], [0.0, 2.317, 5.325], [-2.007, 5.793, 5.325], [-4.013, 2.317, 5.325], [-4.017, 2.284, 7.778], [-2.045, -1.145, 7.793], [-5.992, -1.144, 7.795], [-2.018, 3.469, 8.556], [-6.02, 3.467, 8.55], [-4.019, 0.008, 8.775], [-2.111, 3.478, 10.994], [-5.938, 3.476, 10.985], [-4.023, -0.083, 11.34], [-0.125, 4.645, 11.829], [-1.898, 1.168, 11.823], [-4.028, 4.504, 12.154], [-1.147, 1.653, 13.964], [-0.827, 5.134, 13.992], [-4.054, 3.395, 14.898], [-4.048, -0.136, 14.906], [-5.48, 1.632, 15.962], [-2.579, 1.649, 15.779], [-2.5, 5.081, 15.723], [-5.497, -1.875, 16.001], [-1.065, -0.117, 16.86], [-1.049, 3.348, 16.857], [-3.963, 1.611, 17.911], [-3.905, -1.862, 17.848], [-5.478, 3.419, 18.656], [-5.479, -0.194, 18.667], [-2.464, -0.13, 19.003], [-2.464, 3.358, 18.988], [-0.882, 5.088, 19.781], [-0.915, 1.614, 19.798], [-4.085, 3.36, 20.807], [-4.088, -0.132, 20.805], [-5.534, -1.827, 21.956], [-5.529, 1.581, 21.953], [-2.533, 1.594, 21.589], [-2.507, 5.11, 21.566], [-1.04, -0.121, 22.728], [-1.096, 3.352, 22.718], [-3.907, -1.861, 23.724], [-3.937, 1.619, 23.752]]}, "structure_relaxed_in_r2scan": {"lattice_angstrom": [[0.0, 6.951, 0.0], [-6.02, -3.476, 0.0], [-2.169, 1.77, 42.087]], "species": ["Ti", "Ti", "Ti", "Ti", "S", "S", "S", "S", "Ti", "Ti", "S", "Ge", "Ge", "Ge", "Ge", "Ge", "Ge", "Ge", "Ge", "Ge", "Ge", "Ge", "Ge", "Ge", "Ge", "Ge", "Ge", "Ge", "Ge", "Ge", "Ge", "Ge", "Ge", "Ge", "Ge", "Ge", "Ge", "Ge", "Ge", "Ge", "Ge", "Ge", "Ge", "Ge", "Ge", "Ge", "Ge", "Ge", "Ge", "Ge", "Ge", "Ge", "Ge", "Ge", "Ge", "Ge", "Ge", "Ge", "Ge", "S", "S", "S", "S", "Ti", "Ti", "Ti", "Ti", "S", "S", "S", "S", "Ti", "Ti", "Ti", "Ti", "S", "S", "S", "S", "Ti", "Ti", "Ti", "Ti", "S", "S", "S", "S"], "cartesian_positions_angstrom": [[-3.431, -1.982, -17.539], [-3.438, 1.555, -17.492], [-0.399, 5.009, -17.115], [-0.39, 1.547, -17.09], [-4.921, 3.267, -16.354], [-4.839, -0.222, -16.329], [-2.056, 4.89, -15.36], [-1.863, 1.55, -15.221], [-0.362, 3.376, -14.567], [-0.641, -0.447, -14.5], [-4.966, 1.699, -13.645], [-1.956, -1.013, -12.093], [-5.951, -1.175, -12.093], [-4.127, 2.274, -11.549], [-1.958, 3.547, -11.272], [-3.98, -0.108, -11.003], [-0.089, 0.089, -10.944], [-2.009, 3.494, -8.724], [-4.009, -0.022, -8.563], [-6.035, -3.425, -8.516], [-6.026, 1.158, -7.806], [-2.024, 1.199, -7.78], [-3.98, 4.623, -7.77], [-2.007, 1.158, -5.325], [-4.013, -2.317, -5.325], [0.0, 4.634, -5.325], [0.0, 2.317, -4.506], [-2.007, 5.793, -4.506], [-4.013, 2.317, -4.506], [0.0, 2.317, -2.048], [-2.007, -1.158, -2.048], [-4.013, 2.317, -2.048], [-4.013, 0.0, -1.229], [0.0, 6.951, -1.229], [-2.007, 3.476, -1.229], [-4.013, 0.0, 1.229], [0.0, 0.0, 1.229], [-2.007, 3.476, 1.229], [-2.007, 1.158, 2.048], [-4.013, 4.634, 2.048], [0.0, 4.634, 2.048], [-2.007, 1.158, 4.506], [-4.013, -2.317, 4.506], [0.0, 4.634, 4.506], [0.0, 2.317, 5.325], [-2.007, 5.793, 5.325], [-4.013, 2.317, 5.325], [-3.938, 2.361, 7.769], [-1.922, -1.078, 7.796], [-5.911, -1.092, 7.777], [-1.911, 3.525, 8.515], [-5.892, 3.552, 8.61], [-3.908, 0.073, 8.677], [-1.891, 3.582, 10.936], [-5.723, 3.616, 11.075], [-3.822, 0.032, 11.191], [0.121, 4.733, 11.735], [-1.741, 1.279, 11.79], [-3.716, 4.7, 12.107], [-1.268, 1.56, 14.036], [-0.718, 5.017, 13.864], [-4.291, 3.176, 15.086], [-4.24, -0.264, 15.008], [-5.685, 1.44, 16.097], [-2.684, 1.432, 15.824], [-2.886, 4.869, 14.642], [-5.661, -1.979, 16.177], [-1.225, -0.252, 16.924], [-1.269, 3.229, 16.902], [-4.066, 1.505, 17.97], [-4.036, -1.961, 17.964], [-5.612, 3.311, 18.656], [-5.618, -0.259, 18.622], [-2.591, -0.226, 19.154], [-2.607, 3.272, 19.143], [-0.98, 4.987, 19.849], [-1.011, 1.523, 19.851], [-4.245, 3.256, 20.897], [-4.246, -0.222, 20.893], [-5.649, -1.955, 22.106], [-5.641, 1.498, 22.1], [-2.648, 1.5, 21.59], [-2.642, 4.985, 21.568], [-1.207, -0.217, 22.788], [-1.222, 3.26, 22.78], [-4.008, -1.941, 23.822], [-4.027, 1.554, 23.84]]}}], "notes_on_the_results": {"notes": ["at hole barriers under 0.02 eV the Fermi level is inside r²SCAN's own valence band, whose holes may hold the barrier up", "the search could add or remove atoms at the chemical potentials given, as if from a reservoir, and the interface energy includes what that gained; had the two crystals been their only source, with pure elements left over, the same cells would give 1.87 J/m², or less if those elements reacted in turn"]}, "run_times": ["structure search with the learned potential PET-MAD, 3 runs (87 to 246 atoms): 364 to 1,000 s each on 16 vCPUs (AMD EPYC).", "r²SCAN relaxation in our DFT code, 2 runs (87 to 92 atoms): 93 to 149 s each on 16 vCPUs (AMD EPYC).", "r²SCAN single point in our DFT code (92 atoms): 388 s on 16 vCPUs (Intel Xeon).", "r²SCAN single point in our DFT code (87 atoms): 77 s on 16 vCPUs (AMD EPYC)."]}